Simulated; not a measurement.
{"formula": "ScMg", "space_group": "P4/nmm", "property": "relaxed structure and formation energy", "method": {"name": "r²SCAN", "program": "dft", "known_error": "On alloys and other crystals with few anions or none in our tests, it missed measured formation enthalpies by 0.05 eV per atom and volumes by 1.5% on average. Its competing phases and elements may have used any of our builds. Put on one zero, their energies agreed within 0.13 meV per atom in nine of ten, but about one magnetic run in fifty ended in another state."}, "notes": ["A learned potential took the relaxation's first steps, and DFT finished it. No distortion of lower symmetry was looked for, except any that an order of spins or orbitals brings, so the crystal may be unstable against one.", "The hull is built from a list of measured and predicted phases of these elements, in the same method. Most of those were relaxed by a learned potential and then loosely by DFT, which in a few left the potential's cell as it was.", "In our tests the cohesive energies of 22 transition metals missed by 0.4 eV per atom on average, and a compound carries its elements' errors in proportion.", "The states at the Fermi level are averaged over about 0.1 eV.", "The formation energy is relative to hcp Sc (ferromagnetic in r²SCAN, unlike the real metal; the moments lower that metal by about 40 meV per Sc atom) and hcp Mg."], "caution": "Some of these results are doubtful; see the notes after them.", "values": {"formation_energy_eV_per_atom": -0.042, "energy_above_hull_meV_per_atom": 0, "cohesive_energy_eV_per_atom": 2.91, "band_gap_eV": 0.0, "states_at_fermi_level_per_eV_per_atom": 0.59, "unenhanced_sommerfeld_coefficient_mJ_per_K2_per_mol_of_atoms": 1.4, "density_g_per_cm3": 2.42, "volume_Å3_per_atom": 23.72, "magnetic_order": "ferromagnetic", "kind_of_order_is_decided_in_this_method": false, "net_moment_μB_per_formula_unit": 0.48, "dimensions_of_bonding": 3, "is_polar": false, "nearest_neighbours_Å": {"Mg–Mg": 3.13, "Sc–Sc": 3.22}, "neighbours": {"Sc": "8 Sc (4 at 3.22 and 4 at 3.26 Å) and 4 Mg at 3.24 Å [cuboctahedron]", "Mg": "8 Mg (4 at 3.13 and 4 at 3.26 Å) and 4 Sc at 3.24 Å [cuboctahedron]"}, "lowest_mixture_of_other_formulas": [{"formula": "Sc11Mg13", "space_group": "Cmmm", "share_of_atoms": 0.632, "formation_energy_eV_per_atom": -0.036, "structure_is_by_analogy": true}, {"formula": "Sc4Mg3", "space_group": "I4/mmm", "share_of_atoms": 0.368, "formation_energy_eV_per_atom": -0.036, "structure_is_from": "Alexandria"}], "energy_above_that_mixture_meV_per_atom": -6}, "structure": {"origin_choice": 2, "cell": {"a": 3.256, "c": 8.949}, "sites": [["Sc", "2c", 0.25, 0.25, 0.1261], ["Mg", "2c", 0.25, 0.25, 0.6185]], "relaxed_in": "r²SCAN", "before_relaxation": {"source": "a calculated one from the Alexandria database", "space_group": "P4/nmm", "origin_choice": 2, "cell": {"a": 3.23, "c": 9.066}, "sites": [["Sc", "2c", 0.25, 0.25, 0.126], ["Mg", "2c", 0.25, 0.25, 0.6212]]}}, "notes_on_the_results": {"notes": ["Another structure of this formula, one from the Materials Project in space group Pm-3m, lies 3 meV per atom above the crystal, which counts as a tie, and its volume is about 2% smaller.", "The magnetic order is undecided, since the lowest states are too close to rank with confidence. DFT often gives a metal weak moments that the real one lacks, so this one's may not be real."]}, "run_times": {"relaxation_and_ground_state": ["The learned potential PET-MAD, first guess at the structure, which DFT may not use (4 atoms): 11 s on 4 vCPUs (AMD EPYC).", "r²SCAN single point, 7 runs: from 6 s (4 atoms, 432 k-points, light settings) to 12 s (8 atoms, 216 k-points, spin-polarised, light settings) on 4 vCPUs (AMD EPYC), summing to 66 s.", "r²SCAN single point, 3 runs (spin-polarised): from 9 s (8 atoms, 216 k-points, light settings) to 16 s (8 atoms, 1,152 k-points) on 16 vCPUs (AMD EPYC), summing to 35 s.", "r²SCAN relaxation (4 atoms, 384 k-points, spin-polarised, 5 steps): 20 s on 4 vCPUs (AMD EPYC).", "r²SCAN relaxation, 5 runs (spin-polarised): from 22 s (4 atoms, 2,250 k-points, 5 steps) to 1.8 min (16 atoms, 576 k-points, 4 steps) on 16 vCPUs (AMD EPYC), summing to 3.4 min.", "r²SCAN single point (4 atoms, 432 k-points, spin-polarised, light settings): 27 s on 4 vCPUs (AMD EPYC).", "r²SCAN single point with band energies (4 atoms, 2,304 k-points, bands at 211 k-points, spin-polarised): 14 s on 16 vCPUs (AMD EPYC).", "Together these used 75 vCPU-minutes."]}}